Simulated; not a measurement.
{"formula": "ScIr2", "space_group": "Fd-3m", "property": "relaxed structure and ground state", "method": {"name": "RPBE", "program": "dft", "in_general": "The crystal is relaxed with density functional theory in a plane-wave PAW code, using RPBE, a GGA functional, with spin. DFT starts from a learned potential's guess (PET-MAD or PET-OMat) where that lies near the starting structure, and from the starting structure too where the guess goes far. A few collinear magnetic orders are tried wherever a moment survives, and the relaxation keeps the starting symmetry unless such an order lowers it. All this is at 0 K, for perfectly ordered crystals, without zero-point energy, spin–orbit coupling, a Hubbard U or long-range dispersion forces."}, "structure": {"origin_choice": 2, "cell": {"a": 7.443}, "sites": [["Sc", "8a", 0.125, 0.125, 0.125], ["Ir", "16d", 0.5, 0.5, 0.5]], "relaxed_in": "RPBE", "starting_structure": "a measured one from the Crystallography Open Database", "before_relaxation": {"space_group": "Fd-3m", "origin_choice": 2, "cell": {"a": 7.348}, "sites": [["Sc", "8a", 0.125, 0.125, 0.125], ["Ir", "16d", 0.5, 0.5, 0.5]]}}, "values": {"volume_Å3_per_atom": 17.18, "density_g_per_cm3": 13.83, "formation_energy_eV_per_atom": -0.742, "band_gap_eV": 0.0, "magnetic_order": "none"}, "measured": ["Measured at an unlisted temperature: a = 7.348 Å (Compton and Matthias, Acta Crystallographica 12, 651, 1959; COD 2310175). The relaxed volume is 3.9% larger."], "notes_on_the_results": {"notes": ["Relaxed ScIr₂: space group Fd-3m, 6 atoms in the primitive cell, 17.18 Å³ per atom, 13.83 g/cm³", "Neighbours: Sc has 12 Ir at 3.09 Å and 4 Sc at 3.22 Å. Ir has 6 Ir at 2.63 Å and 6 Sc at 3.09 Å [icosahedron].", "Formation energy: −0.742 eV per atom, from hcp Sc (space group P6_3/mmc, ferromagnetic in RPBE, unlike the real metal) and fcc Ir (space group Fm-3m).", "Magnetism: no moments. No lower state came from starting with parallel spins.", "Band gap (RPBE): none, so it is a metal. The density of states at the Fermi level, averaged over about 0.1 eV, is 0.67 per eV per atom."]}, "run_times": {"this_calculation": ["RPBE single point, 5 runs (6 atoms): from 4 s (7×7×7 k-mesh, spin-polarised, light settings) to 6 s (5×5×5 k-mesh, spin-polarised) on 4 vCPUs (Intel Xeon), summing to 23 s.", "RPBE relaxation (6 atoms, 7×7×7 k-mesh, 5 steps): 6 s on 4 vCPUs (Intel Xeon).", "RPBE single point with band energies (6 atoms, 432 k-points, bands at 83 k-points): 6 s on 4 vCPUs (Intel Xeon).", "Together these used 2.3 vCPU-minutes."]}}